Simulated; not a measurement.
{"formula": "U3Ga5", "space_group": "Cmcm", "property": "orbital make-up of the electronic states", "method": {"name": "r²SCAN, with Löwdin's projections of the states", "program": "our DFT code", "known_error": "In our tests on 61 crystals, our DFT code and VASP agreed within 0.05 eV on a centre and 1 point on a share nine times in ten, but another choice of orbitals often changes a share by 10 to 60% of itself, and typically moves a centre by 0.1 eV, or by 0.3 for an early metal's d and 0.7 for a metal's p."}, "notes": ["Our DFT code projects the states on free atoms' orbitals, made orthogonal by Löwdin's method, and our own script averages over energy, so counts and shares are approximate.", "A shell's centre is the mean energy of the middle 80% of its filled states, over all its element's atoms, and its marks are the means around their 10% and 90% points. Its count includes its share of the bonds, so a formally empty shell has one too.", "Energies are from the Fermi level, and states are counted down to −12 eV, or −17 for U 6d, Ga 4s and Ga 4p. A shell may have gaps between its marks, so its centre is a mean and needn't be a level. Weight in a distant band can pull a mark far out, and the centre too.", "In reality the 5f states of U are much changed by spin–orbit coupling and by correlation, which are left out, so their figures are only a rough guide.", "Densities of states are of both spins, and are converged to about 5%, except beside narrow peaks and in dips. Those at the Fermi level are averaged over about 0.1 eV, so beside a steep edge they take in its tail.", "The rest of the states lies in shells that aren't named, such as most elements' outer s, or in no orbital, as between the atoms. Most metals' empty p shells aren't projected on, so their neighbours' counts and shares take in part of that weight.", "The d shell of U is wide enough to take in part of the neighbours' states, so its weight in the filled states and at the Fermi level can be too high.", "The remaining notes are on the crystal's structure and ground state.", "A partly filled 5f shell has several states in r²SCAN, and a calculation can end in one that is up to 0.1 eV per atom above the lowest, with another gap and another ranking of the magnetic orders. In our tests, r²SCAN's volumes for metals with moments on uranium ran from 4% too small to 7% too large.", "DFT can miss strong correlation in the 5f bands of uranium, so the real states at the Fermi level may be quite different.", "r²SCAN can give a metal moments that are too large, or that the real one lacks, and can choose the wrong order."], "caution": "The crystal's structure or ground state is in some doubt; see the notes after the results.", "structure": {"cell": {"a": 9.383, "b": 7.833, "c": 9.319}, "sites": [["U", "4c", 0, 0.1131, 0.25], ["U", "8e", 0.2816, 0, 0], ["Ga", "4c", 0, 0.5103, 0.25], ["Ga", "8f", 0, 0.2168, 0.5574], ["Ga", "8g", 0.2068, 0.7699, 0.25]], "relaxed_in": "r²SCAN", "starting_structure": "a calculated one from the Materials Project"}, "values": {"filled_shells": {"U 6d": {"electrons_per_atom": 2.8, "centre_eV": -2.33, "lower_mark_eV": -6.3, "upper_mark_eV": -0.5}, "U 5f": {"electrons_per_atom": 2.8, "centre_eV": -0.61, "lower_mark_eV": -1.5, "upper_mark_eV": -0.2}, "Ga 4s": {"electrons_per_atom": 1.0, "centre_eV": -6.0, "lower_mark_eV": -9.0, "upper_mark_eV": -2.9}, "Ga 4p": {"electrons_per_atom": 1.9, "centre_eV": -2.42, "lower_mark_eV": -6.9, "upper_mark_eV": -0.6}}, "states_at_the_fermi_level_per_eV_per_atom": 0.67, "mean_states_per_eV_per_atom_in_ranges_from_the_fermi_level": {"−1.5 to 0 eV": 1.27, "−0.3 to 0 eV": 0.9, "0 to 0.3 eV": 0.76, "0 to 1.5 eV": 1.21}, "shares_at_the_fermi_level_percent": {"U 5f": 57, "U 6d": 22, "Ga 4p": 17, "Ga 4s": 1, "the rest": 2}, "states_at_the_fermi_level_per_eV_per_atom_of_its_element": {"U 6d": 0.4, "U 5f": 1.02, "Ga 4s": 0.016, "Ga 4p": 0.19}}, "ground_state": {"method": "r²SCAN", "program": "our DFT code", "energy_above_hull_meV_per_atom": 34, "magnetic_order": "antiferromagnetic"}, "notes_on_the_results": {"notes": ["Within 1.5 eV of the Fermi level the density of states, per eV and atom and averaged over about 0.1 eV, is highest (2.36) at −0.60 eV. It stays above half of that from −0.93 to −0.23 eV. Within 1.5 eV of the Fermi level it is lowest (0.58) at +0.40 eV.", "The remaining notes are on the crystal's structure and ground state.", "The ground state's moments on uranium are the spins alone, without the orbital moments that spin–orbit coupling brings. The real moments on uranium, and their order, may be quite different, and in many such metals they vanish."]}, "run_times": {"this_property": ["Our DFT code, r²SCAN single point with density of states (32 atoms, 80 k-points, 441-point k-mesh for the density of states, spin-polarised): 7.4 min on 16 vCPUs (AMD EPYC)."]}}